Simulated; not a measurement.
{"series": "A free film of a compound in the phase polar orthorhombic (Pca2₁) with (011) faces, 8 layers of cations thick, at its crystal's own lattice, with 4 × (H2O taken up) on each face of the cell", "what_changes": "the compound", "about": "These values are gathered from the members' own records, and the series may have further members that aren't given here. A pair of members is compared in the methods that have both. The methods disagree on it if two put it in opposite orders, each by more than any stated margin, and it's otherwise too close to tell if one is within that margin. Signs are counted likewise. A percentage is null where the mean size is within the margin. Agreement between methods doesn't show that they're right.", "quantities": [{"quantity": "the film's energy over the compound's usual crystal, against free H2O at 0 K, in meV per cation", "methods_and_checks": ["Single points, in VASP unless another code is named, on r²SCAN+rVV10 structures that the learned potential PET-MAD searched, at 0 K with static nuclei. One-shot HSE06 is HSE06's energy and levels on r²SCAN+rVV10's orbitals, without self-consistency. r²SCAN+rVV10's adsorption energies of water, with no vibrations, against 10 heats measured on oxides' powders: 39% off on average (our mark is 25%), and 10 are too large in size; the changes between them are 59% off (mark 50%), and 26 of 33 go the right way. This missed our marks. r²SCAN+rVV10's adsorption energies of water and ammonia, with no vibrations, against 6 from thermal desorption off single faces of TiO2 and MgO: 24% off on average (our mark is 25%), and 5 are too large in size; the changes between them are 40% off (mark 50%), and 6 of 6 go the right way. This met our marks. r²SCAN+rVV10's surface energies with water, against 7 measured on powders: 62% off on average (our mark is 25%), and 0 are too large in size; the changes between them are 92% off (mark 50%), and 13 of 17 go the right way. This missed our marks. A search with twice the effort, from another seed, found a lower form, by over 0.02 J/m², in 3 of 34 films with an ending or moved ions that keep their phase. The largest gain was 0.09 J/m², or 8% of their mean surface energy. The records give the forms so found, but a film with no such start may have missed as much."], "members": [{"member": "HfO2", "note": "Its faces have over 11 μC/cm² of uncancelled charge. The bare film that its change counts from is only metastable, 0.36 J/m² over one that has left the phase, in r²SCAN+rVV10. Some of its molecules are on no cation, and its levels depend on how those are turned, so they aren't compared.", "r²SCAN+rVV10": -40.9, "r²SCAN": -30.7, "PBEsol": -60.8, "LDA": -193.8, "one-shot HSE06": 17.8}, {"member": "ZrO2", "note": "Its faces have over 11 μC/cm² of uncancelled charge. The bare film that its change counts from is only metastable, 0.37 J/m² over one that has left the phase, in r²SCAN+rVV10. Some of its molecules are on no cation, and its levels depend on how those are turned, so they aren't compared.", "r²SCAN+rVV10": -60.9, "r²SCAN": -50.1, "PBEsol": -75.4, "LDA": -206.4, "one-shot HSE06": 0.3}, {"member": "Hf0.5Zr0.5O2", "note": "Its faces have over 11 μC/cm² of uncancelled charge. The bare film that its change counts from lies on another cut of the crystal, so that change includes rearranging the film from one cut to the other. The bare film that its change counts from is only metastable, 0.35 J/m² over one that has left the phase, in r²SCAN+rVV10. Some of its molecules are on no cation, and its levels depend on how those are turned, so they aren't compared.", "r²SCAN+rVV10": -51.9, "r²SCAN": -41.3, "PBEsol": -69.1, "LDA": -201.5, "one-shot HSE06": 7.3}], "agreement": {"margin": 3.0, "all methods": {"on_each_member's_sign": {"agree": 0, "disagree": 2, "too_close_to_tell": 1}, "on_each_pair's_order": {"agree": 3, "disagree": 0}}, "r²SCAN against r²SCAN+rVV10": {"on_each_member's_sign": {"agree": 3, "disagree": 0}, "on_each_pair's_order": {"agree": 3, "disagree": 0}, "mean_difference": 10.5, "mean_absolute_difference_as_percent_of_the_mean_size": 20.6, "mean_absolute_difference_in_changes_between_members_as_percent_of_their_mean_size": 3.0}, "PBEsol against r²SCAN+rVV10": {"on_each_member's_sign": {"agree": 3, "disagree": 0}, "on_each_pair's_order": {"agree": 3, "disagree": 0}, "mean_difference": -17.2, "mean_absolute_difference_as_percent_of_the_mean_size": 33.6, "mean_absolute_difference_in_changes_between_members_as_percent_of_their_mean_size": 27.0}, "LDA against r²SCAN+rVV10": {"on_each_member's_sign": {"agree": 3, "disagree": 0}, "on_each_pair's_order": {"agree": 3, "disagree": 0}, "mean_difference": -149.0, "mean_absolute_difference_as_percent_of_the_mean_size": 291.5, "mean_absolute_difference_in_changes_between_members_as_percent_of_their_mean_size": 37.0}, "one-shot HSE06 against r²SCAN+rVV10": {"on_each_member's_sign": {"agree": 0, "disagree": 2, "too_close_to_tell": 1}, "on_each_pair's_order": {"agree": 3, "disagree": 0}, "mean_difference": 59.7, "mean_absolute_difference_as_percent_of_the_mean_size": 116.5, "mean_absolute_difference_in_changes_between_members_as_percent_of_their_mean_size": 12.5}}}, {"quantity": "the energy of the change from the bare film, against free H2O at 0 K, in eV for each (H2O taken up)", "methods_and_checks": ["Single points, in VASP unless another code is named, on r²SCAN+rVV10 structures that the learned potential PET-MAD searched, at 0 K with static nuclei. One-shot HSE06 is HSE06's energy and levels on r²SCAN+rVV10's orbitals, without self-consistency. r²SCAN+rVV10's adsorption energies of water, with no vibrations, against 10 heats measured on oxides' powders: 39% off on average (our mark is 25%), and 10 are too large in size; the changes between them are 59% off (mark 50%), and 26 of 33 go the right way. This missed our marks. r²SCAN+rVV10's adsorption energies of water and ammonia, with no vibrations, against 6 from thermal desorption off single faces of TiO2 and MgO: 24% off on average (our mark is 25%), and 5 are too large in size; the changes between them are 40% off (mark 50%), and 6 of 6 go the right way. This met our marks. r²SCAN+rVV10's surface energies with water, against 7 measured on powders: 62% off on average (our mark is 25%), and 0 are too large in size; the changes between them are 92% off (mark 50%), and 13 of 17 go the right way. This missed our marks. A search with twice the effort, from another seed, found a lower form, by over 0.02 J/m², in 3 of 34 films with an ending or moved ions that keep their phase. The largest gain was 0.09 J/m², or 8% of their mean surface energy. The records give the forms so found, but a film with no such start may have missed as much."], "members": [{"member": "HfO2", "note": "Its faces have over 11 μC/cm² of uncancelled charge. The bare film that its change counts from is only metastable, 0.36 J/m² over one that has left the phase, in r²SCAN+rVV10. Some of its molecules are on no cation, and its levels depend on how those are turned, so they aren't compared.", "r²SCAN+rVV10": -1.421, "r²SCAN": -1.279, "PBEsol": -1.257, "LDA": -1.632, "one-shot HSE06": -1.111}, {"member": "ZrO2", "note": "Its faces have over 11 μC/cm² of uncancelled charge. The bare film that its change counts from is only metastable, 0.37 J/m² over one that has left the phase, in r²SCAN+rVV10. Some of its molecules are on no cation, and its levels depend on how those are turned, so they aren't compared.", "r²SCAN+rVV10": -1.335, "r²SCAN": -1.198, "PBEsol": -1.184, "LDA": -1.557, "one-shot HSE06": -1.049}, {"member": "Hf0.5Zr0.5O2", "note": "Its faces have over 11 μC/cm² of uncancelled charge. The bare film that its change counts from lies on another cut of the crystal, so that change includes rearranging the film from one cut to the other. The bare film that its change counts from is only metastable, 0.35 J/m² over one that has left the phase, in r²SCAN+rVV10. Some of its molecules are on no cation, and its levels depend on how those are turned, so they aren't compared.", "r²SCAN+rVV10": -1.371, "r²SCAN": -1.231, "PBEsol": -1.215, "LDA": -1.588, "one-shot HSE06": -1.074}], "agreement": {"margin": 0.03, "all methods": {"on_each_member's_sign": {"agree": 3, "disagree": 0}, "on_each_pair's_order": {"agree": 2, "disagree": 0, "too_close_to_tell": 1}}, "r²SCAN against r²SCAN+rVV10": {"on_each_member's_sign": {"agree": 3, "disagree": 0}, "on_each_pair's_order": {"agree": 3, "disagree": 0}, "mean_difference": 0.14, "mean_absolute_difference_as_percent_of_the_mean_size": 10.2, "mean_absolute_difference_in_changes_between_members_as_percent_of_their_mean_size": 5.8}, "PBEsol against r²SCAN+rVV10": {"on_each_member's_sign": {"agree": 3, "disagree": 0}, "on_each_pair's_order": {"agree": 3, "disagree": 0}, "mean_difference": 0.157, "mean_absolute_difference_as_percent_of_the_mean_size": 11.4, "mean_absolute_difference_in_changes_between_members_as_percent_of_their_mean_size": 15.1}, "LDA against r²SCAN+rVV10": {"on_each_member's_sign": {"agree": 3, "disagree": 0}, "on_each_pair's_order": {"agree": 3, "disagree": 0}, "mean_difference": -0.217, "mean_absolute_difference_as_percent_of_the_mean_size": 15.7, "mean_absolute_difference_in_changes_between_members_as_percent_of_their_mean_size": 12.8}, "one-shot HSE06 against r²SCAN+rVV10": {"on_each_member's_sign": {"agree": 3, "disagree": 0}, "on_each_pair's_order": {"agree": 2, "disagree": 0, "too_close_to_tell": 1}, "mean_difference": 0.298, "mean_absolute_difference_as_percent_of_the_mean_size": 21.6, "mean_absolute_difference_in_changes_between_members_as_percent_of_their_mean_size": 27.9}}}, {"quantity": "the polar shift in the film's middle, as a percentage of the crystal's", "methods_and_checks": ["Single points, in VASP unless another code is named, on r²SCAN+rVV10 structures that the learned potential PET-MAD searched, at 0 K with static nuclei. One-shot HSE06 is HSE06's energy and levels on r²SCAN+rVV10's orbitals, without self-consistency. It hasn't been checked against measurements. A search with twice the effort, from another seed, found a lower form, by over 0.02 J/m², in 3 of 34 films with an ending or moved ions that keep their phase. The largest gain was 0.09 J/m², or 8% of their mean surface energy. The records give the forms so found, but a film with no such start may have missed as much. With hydrogen on the faces, the levels depend on which of several nearly tied arrangements is lowest. In 33 of our first 94 watered films with several forms, those within 0.1 eV of each other differed by over 0.5 eV in the vacuum's step, and by up to 1.9 eV, or 30% of an ionisation energy."], "members": [{"member": "HfO2", "note": "Its faces have over 11 μC/cm² of uncancelled charge. The bare film that its change counts from is only metastable, 0.36 J/m² over one that has left the phase, in r²SCAN+rVV10. Some of its molecules are on no cation, and its levels depend on how those are turned, so they aren't compared.", "r²SCAN+rVV10": 65.0}, {"member": "ZrO2", "note": "Its faces have over 11 μC/cm² of uncancelled charge. The bare film that its change counts from is only metastable, 0.37 J/m² over one that has left the phase, in r²SCAN+rVV10. Some of its molecules are on no cation, and its levels depend on how those are turned, so they aren't compared.", "r²SCAN+rVV10": 63.0}, {"member": "Hf0.5Zr0.5O2", "note": "Its faces have over 11 μC/cm² of uncancelled charge. The bare film that its change counts from lies on another cut of the crystal, so that change includes rearranging the film from one cut to the other. The bare film that its change counts from is only metastable, 0.35 J/m² over one that has left the phase, in r²SCAN+rVV10. Some of its molecules are on no cation, and its levels depend on how those are turned, so they aren't compared.", "r²SCAN+rVV10": 65.0}]}]}